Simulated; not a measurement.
{"formula": "DyCrO4", "space_group": "I4_1/amd", "property": "relaxed structure and formation energy", "method": {"name": "r²SCAN", "program": "our DFT code", "known_error": "On compounds of trivalent lanthanides with 4f in the core in our tests, it missed measured volumes by 1.5% and five formation enthalpies by 0.1 eV per atom on average. Its competing phases and elements may have used any of our builds. Put on one zero, their energies agreed within 0.13 meV per atom in nine of ten, but about one magnetic run in fifty ended in another state."}, "notes": ["The hull is built from a list of measured and predicted phases of these elements, in the same method. Most of those were relaxed by a learned potential and then loosely by DFT, which in a few left the potential's cell as it was.", "Dy is calculated as trivalent, with its 4f electrons held in the core, so their moment and levels are left out. Its PAW file is pslibrary's, regenerated with an added f projector that was set by agreement with VASP.", "Holding 4f in the core leaves false steps in formation energy from one lanthanide to the next. In our tests against measurement, and relative to La₂O₃, the sesquioxides in plain r²SCAN are bound too weakly by 0.4 eV for each Pr, 0.25 for Nd and 0.1 for Sm, and too strongly by up to 0.1 for Tb to Er and 0.2 for Tm. Gd's and Lu's, with 4f in the valence, are 0.15 and 0.2 too weak on that scale. The steps are smaller in alloys. The energy above the hull mostly cancels these steps. A frozen 4f shell overstates the lanthanides' contraction.", "Without a U, r²SCAN can turn an insulating oxide or halide with moments into a metal.", "r²SCAN can give a metal moments that are too large, or that the real one lacks, and can choose the wrong order."], "caution": "Some of these results are doubtful; see the notes after them.", "structure": {"origin_choice": 2, "cell": {"a": 7.102, "c": 6.227}, "sites": [["Dy", "4a", 0, 0.75, 0.125], ["Cr", "4b", 0, 0.25, 0.375], ["O", "16h", 0, 0.0674, 0.2003]], "relaxed_in": "r²SCAN", "before_relaxation": {"source": "a measured one from the Crystallography Open Database", "space_group": "Imma", "cell": {"a": 7.114, "b": 7.173, "c": 6.268}, "sites": [["Dy", "4e", 0, 0.25, 0.125], ["Cr", "4e", 0, 0.25, 0.625], ["O", "8h", 0, 0.055, 0.785], ["O", "8i", 0.196, 0.25, 0.438]]}}, "values": {"formation_energy_eV_per_atom": -2.859, "energy_above_hull_meV_per_atom": 0, "band_gap_eV": 0.0, "states_at_fermi_level_per_eV_per_atom": 0.28, "unenhanced_sommerfeld_coefficient_mJ_per_K2_per_mol_of_atoms": 0.66, "density_g_per_cm3": 5.89, "volume_Å3_per_atom": 13.09, "magnetic_order_without_4f_moments": "ferromagnetic", "kind_of_order_is_decided_in_this_method": false, "net_moment_without_4f_moments_μB_per_formula_unit": 1.0, "dimensions_of_bonding": 3, "is_polar": false, "nearest_neighbours_Å": {"Cr–O": 1.69, "Dy–O": 2.3}, "neighbours": {"Dy": "8 O (4 at 2.30 and 4 at 2.41 Å)", "Cr": "4 O at 1.69 Å [CrO₄ tetrahedron, angles 100 to 114°]", "O": "1 Cr at 1.69 Å and 2 Dy at 2.30 and 2.41 Å"}, "shortest_distances_of_other_pairs_Å": {"Dy–Cr": 3.11, "Dy–Dy": 3.88, "Cr–Cr": 3.88}, "lowest_mixture_of_other_formulas": [{"formula": "Dy2Cr3O12", "space_group": "Fddd", "share_of_atoms": 0.567, "formation_energy_eV_per_atom": -2.493, "structure_is_by_analogy": true}, {"formula": "DyCrO3", "space_group": "Pnma", "share_of_atoms": 0.222, "formation_energy_eV_per_atom": -3.242, "structure_is_from": "the Materials Project"}, {"formula": "Dy5Cr2O12", "space_group": "C2/m", "share_of_atoms": 0.211, "formation_energy_eV_per_atom": -3.329, "structure_is_by_analogy": true}], "energy_above_that_mixture_meV_per_atom": -23}, "measured": ["Measured at an unlisted temperature: a = 7.143 Å and c = 6.274 Å (Comptes Rendus Hebdomadaires des Seances de l'Academie des Sciences 259, 411, 1964; COD 1008138). The relaxed volume is 1.9% smaller. In the measured cell, the relaxed fractional coordinates put every atom within 0.05 Å of its measured place.", "The calculation began from the structure of COD 1526801 (Journal of Solid State Chemistry 160, 362, 2001).", "Measured: volume 13.34 Å³/atom (diffraction)."], "notes_on_the_results": {"notes": ["DFT reaches this structure both by itself and after a learned potential has taken the relaxation's first steps. No distortion of lower symmetry was looked for, except any that an order of spins or orbitals brings, so the crystal may be unstable against one.", "The states at the Fermi level are averaged over about 0.1 eV. Its bands overlap so little that this average may be what gives it most of them, so they and the Sommerfeld coefficient are only rough.", "The crystal's relaxation began in space group Imma with 12 atoms in the primitive cell, and ended within 0.03 Å of the higher symmetry of space group I4_1/amd.", "Through its 8 O, Dy shares edges with 4 Dy and 2 Cr, and corners with 4 Cr. Through its 4 O, Cr shares edges with 2 Dy, and corners with 4 Dy.", "The formation energy is relative to hcp Dy (taken without spin, though weak 5d moments would lower that metal by about 20 meV per atom in r²SCAN with 4f frozen), antiferromagnetic bcc Cr and O₂ molecules.", "Learned potentials relaxed some other structures of this formula and put them higher, and DFT didn't calculate them, so one may still be lower. The nearest is in space group I4_1/a, and is estimated to lie about 10 meV per atom higher.", "The relaxed crystal is itself among the listed phases, one from the Materials Project, and the Materials Project or the COD lists a sample in its space group.", "The magnetic order is undecided, since the lowest states are too close to rank with confidence.", "A distortion to a lower symmetry strains the crystal by up to 0.9% and shifts atoms by up to 0.07 Å, which is averaged out in the structure that is given.", "It has no gap, as the valence and conduction bands overlap, by at least 0.06 eV."]}, "run_times": {"relaxation_and_ground_state": ["Our DFT code, r²SCAN single point, 15 runs (12 atoms): from 10 s (192 k-points, light settings) to 21 s (5×5×5 k-mesh, spin-polarised, light settings) on 4 vCPUs (AMD EPYC), summing to 3.8 min.", "Our DFT code, r²SCAN single point, 17 runs (spin-polarised): from 12 s (24 atoms, 96 k-points, light settings) to 36 s (48 atoms, 64 k-points, light settings) on 16 vCPUs (AMD EPYC), summing to 5.4 min.", "Our DFT code, r²SCAN relaxation, 7 runs (spin-polarised): from 12 s (12 atoms, 108 k-points, 5 steps) to 1.9 min (24 atoms, 120 k-points, 12 steps) on 16 vCPUs (AMD EPYC), summing to 5.7 min.", "Our DFT code, r²SCAN single point with band energies, 3 runs (12 atoms, 576 k-points, spin-polarised): from 16 s (bands at 16 k-points) to 43 s (bands at 402 k-points) on 16 vCPUs (AMD EPYC), summing to 83 s.", "Together these used 3.6 vCPU-hours."]}}